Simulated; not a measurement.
{"formula": "MnVBr4", "space_group": "P2/m", "property": "effective masses", "method": {"name": "r²SCAN+U+rVV10 without spin–orbit coupling or phonons, as the bare bands' conductivity masses, averaged over each edge's carriers at 300 K", "program": "The DFT code and BoltzTraP2 26.3.1"}, "notes": ["The layers lie in the ab plane.", "A carrier's mass is the harmonic mean over directions.", "The distance to the next band is the least at one k-point, among the states within 0.1 eV of the edge.", "The masses are averaged over magnetic domains.", "The moments are held in their order, which a real crystal may have lost at 300 K. Another order, even of nearly the same energy, can halve or double a heavy mass.", "The magnetic cell is 4 times as large as the crystal's primitive cell. That folds the bands, so the next band can be the same one, brought from another wavevector.", "These masses can depend strongly on the U, and with the same U two codes differed by a quarter in one of our tests. Real carriers in such a crystal may hop as small polarons, which are left out.", "The remaining notes are on the crystal's structure and ground state.", "In our tests on five chlorides and bromides, the gap in r²SCAN with a U was up to 1.5 eV too narrow.", "r²SCAN+U+rVV10 can choose the wrong magnetic order, or give one to a crystal that really has none."], "caution": "Some of these results are doubtful; see the notes after them.", "structure": {"cell": {"a": 6.608, "b": 3.819, "c": 6.23, "beta": 89.99}, "sites": [["Mn", "1a", 0, 0, 0], ["V", "1e", 0.5, 0.5, 0], ["Br", "2m", 0.3375, 0, 0.2406], ["Br", "2n", 0.1707, 0.5, 0.7563]], "relaxed_in": "r²SCAN+U+rVV10 (U = 1.7 eV on Mn and 1 eV on V)", "starting_structure": "a guess, made by putting other elements into another crystal's structure, and relaxing or resizing it with learned potentials"}, "values": {"electron_mass_mₑ": 6.2, "electron_masses_by_direction_mₑ": {"along a": 3.4, "along b": 7.0, "along c": 25}, "electron_mass_within_layers_mₑ": 4.5, "electron_density_of_states_mass_mₑ": 8.4, "effective_density_of_conduction_states_at_300_K_per_cm3": 6.2e+20, "distance_to_the_next_conduction_band_of_its_spin_eV": 0.0, "hole_mass_mₑ": 7.4, "hole_masses_by_direction_mₑ": {"at 15° from the normal to the bc plane": 5.1, "at 15° from c": 6.9, "along b": 15}, "hole_mass_within_layers_mₑ": 7.8, "hole_density_of_states_mass_mₑ": 5.5, "effective_density_of_valence_states_at_300_K_per_cm3": 3.3e+20, "distance_to_the_next_valence_band_of_its_spin_eV": 0.01}, "ground_state": {"method": "r²SCAN+U+rVV10", "program": "dft", "energy_above_hull_meV_per_atom": 0, "magnetic_order": "antiferromagnetic"}, "notes_on_the_results": {"notes": ["The remaining notes are on the crystal's structure and ground state.", "In its magnetic order, a distortion shifts atoms by up to 0.02 Å, which is averaged out in the structure that is given."], "on_the_method": {"known_error": "We have no test on magnets or on bands as narrow as its electrons' and holes', whose masses depend strongly on the functional and the U, and whose real carriers often hop as small polarons."}}, "run_times": {"this_property": ["r²SCAN+U+rVV10 single point with band energies, 6 runs (24 atoms, 72 k-points, spin-polarised): from 37 s (bands at 1 k-point) to 87 s (bands at 320 k-points) on 16 vCPUs, summing to 6.6 min.", "BoltzTraP2, band interpolation and Boltzmann transport (24 atoms, 30 bands, 559 irreducible k-points): 8 s on 4 vCPUs (AMD EPYC).", "Together these used 1.8 vCPU-hours."]}}